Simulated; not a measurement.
{"formula": "KAuTe", "space_group": "Pmma", "property": "orbital make-up of the electronic states", "method": {"name": "r²SCAN+rVV10, with Löwdin's projections of the states", "program": "our DFT code", "known_error": "In our tests on 61 crystals, our DFT code and VASP agreed within 0.05 eV on a centre and 1 point on a share nine times in ten, but another choice of orbitals often changes a share by 10 to 60% of itself, and typically moves a centre by 0.1 eV, or by 0.3 for an early metal's d and 0.7 for a metal's p."}, "notes": ["Our DFT code projects the states on free atoms' orbitals, made orthogonal by Löwdin's method, and our own script averages over energy, so counts and shares are approximate.", "A shell's centre is the mean energy of the middle 80% of its filled states, over all its element's atoms, and its marks are the means around their 10% and 90% points. Its count includes its share of the bonds, so a formally empty shell has one too.", "Energies are from the valence-band top, and states are counted down to −12 eV, or −17 for K 3p, Te 5s and Te 5p. A shell may have gaps between its marks, so its centre is a mean and needn't be a level. Weight in a distant band can pull a mark far out, and the centre too.", "The shares of the highest filled and the lowest empty state are means over any states that are degenerate with them. Those within 0.3 eV can differ, since a flatter band nearby can outweigh that state.", "These states are calculated without spin–orbit coupling, which would split Au 5d and Te 5p.", "The remaining notes are on the crystal's structure and ground state.", "Without spin–orbit coupling, a narrow gap in r²SCAN+rVV10 of a compound of Sb, Te, Hg or Tl can be too wide as well as too narrow.", "With spin–orbit coupling a gap in r²SCAN+rVV10 is usually too narrow, so it needn't be nearer the real one than the gap without."], "caution": "Some of these results are doubtful; see the notes after them.", "structure": {"cell": {"a": 5.705, "b": 4.791, "c": 7.206}, "sites": [["K", "2e", 0.25, 0, 0.294], ["Au", "2b", 0, 0.5, 0], ["Te", "2f", 0.25, 0.5, 0.6937]], "relaxed_in": "r²SCAN+rVV10", "starting_structure": "a calculated one from the Alexandria database"}, "values": {"filled_shells": {"K 3p": {"electrons_per_atom": 6.0, "centre_eV": -14.43, "lower_mark_eV": -14.5, "upper_mark_eV": -14.4}, "Au 5d": {"electrons_per_atom": 9.8, "centre_eV": -4.1, "lower_mark_eV": -5.4, "upper_mark_eV": -2.7}, "Te 5s": {"electrons_per_atom": 1.8, "centre_eV": -11.1, "lower_mark_eV": -11.7, "upper_mark_eV": -7.4}, "Te 5p": {"electrons_per_atom": 4.8, "centre_eV": -2.32, "lower_mark_eV": -5.2, "upper_mark_eV": -0.8}}, "shares_within_0.3_eV_of_the_valence_band_top_percent": {"Te 5p": 63, "Au 5d": 28, "the rest": 9}, "shares_within_0.3_eV_of_the_conduction_band_bottom_percent": {"Te 5p": 8, "Te 5s": 2, "Au 5d": 1, "the rest": 89}, "shares_of_the_highest_filled_state_percent": {"Te 5p": 89, "Au 5d": 11}, "shares_of_the_lowest_empty_state_percent": {"Te 5s": 1, "the rest": 99}}, "ground_state": {"method": "r²SCAN+rVV10", "program": "our DFT code", "energy_above_hull_meV_per_atom": 13, "magnetic_order": "none"}, "notes_on_the_results": {"notes": ["The highest energy at which K 3p holds most of the states is −14.37 eV, and the next band begins 2.45 eV above that.", "The rest of the states lies in shells that aren't named, such as most elements' outer s, or in no orbital, as between the atoms. At the conduction-band bottom it is so large that the named shells are a poor description. Most metals' empty p shells aren't projected on, so their neighbours' counts and shares take in part of that weight.", "The remaining notes are on the crystal's structure and ground state.", "The crystal lies 13 meV per atom above another structure of this formula, a measured one (COD 1510208) in space group P6_3/mmc."]}, "run_times": {"this_property": ["Our DFT code, r²SCAN+rVV10 single point with density of states (6 atoms, 120 k-points, 960-point k-mesh for the density of states): 18 s on 16 vCPUs (Intel Xeon)."]}}